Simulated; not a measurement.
{"formula": "Rh2PdSn4", "space_group": "R-3m", "property": "Mössbauer parameters", "of": {"nucleus": "119Sn"}, "method": {"name": "r²SCAN", "program": "dft", "known_error": "In our tests its isomer shifts missed 27 measured ones by 0.12 mm/s on average, and its splittings were typically a quarter off, and too large for tin(II)."}, "notes": ["The parameters are for atoms at rest. Velocities are for the γ ray of 23.87 keV. The splitting has the sign of eQVzz, for the excited level's tabulated quadrupole moment Q of −132 mb (Stone, IAEA, INDC(NDS)-0833, 2021). A site's number counts its element's sites in the structure's order.", "The isomer shift is against CaSnO₃ or SnO₂, from the density at the nucleus by a straight line that is fitted to the measured shifts of 27 sites. How well it ranks similar crystals hasn't been tested.", "Spin–orbit coupling is left out, which can move the gradients at and beside Sn. In our tests it moved some heavy elements' by next to nothing, and Bi's in Bi₂Se₃ by over half."], "structure": {"cell": {"a": 4.164, "c": 28.471}, "sites": [["Rh", "6c", 0, 0, 0.0976], ["Pd", "3a", 0, 0, 0], ["Sn", "6c", 0, 0, 0.1982], ["Sn", "6c", 0, 0, 0.3824]], "relaxed_in": "r²SCAN", "starting_structure": "a calculated one from the Alexandria database"}, "values": {"sites": {"Sn1": {"isomer_shift_mm_per_s": 1.8, "quadrupole_splitting_mm_per_s": -0.12, "Vzz_1e21_V_per_m2": 1.49, "asymmetry": 0, "Vzz_axis": "along c (towards a neighbouring Rh)"}, "Sn2": {"isomer_shift_mm_per_s": 1.95, "quadrupole_splitting_mm_per_s": -0.9, "Vzz_1e21_V_per_m2": 10.9, "asymmetry": 0, "Vzz_axis": "along c"}}, "mean_isomer_shift_mm_per_s": 1.87}, "ground_state": {"method": "r²SCAN", "program": "dft", "energy_above_hull_meV_per_atom": 44, "magnetic_order": "none"}, "notes_on_the_results": {"notes": ["By Löwdin's projections, Sn1's valence shell holds 1.36 s and 2.49 p electrons, of which the p orbital along the axis of Vzz holds 0.85 electrons, and the two across it 0.82 each on average; Sn2's valence shell holds 1.48 s and 2.51 p electrons, of which the p orbital along the axis of Vzz holds 0.76 electrons, and the two across it 0.87 each on average. These counts move charge from anions to cations, so they compare only between sites with like neighbours, and to about 0.03 electron. In our tests an imbalance of under 0.2 electron followed the gradient poorly. In a few test crystals an s electron was worth about +3.6 mm/s of shift, and a p electron −0.4."]}, "run_times": {"this_property": ["r²SCAN single point with electric field gradients (7 atoms, 3,267 k-points): 9 s on 16 vCPUs (AMD EPYC).", "r²SCAN single point with electric field gradients (7 atoms, 1,350 k-points): 21 s on 4 vCPUs (AMD EPYC).", "r²SCAN single point (7 atoms, 722 k-points): 18 s on 4 vCPUs (AMD EPYC).", "Together these used 5.0 vCPU-minutes."]}}